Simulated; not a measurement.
{"formula": "YRhBi", "space_group": "F-43m", "property": "plasma frequency and Fermi velocity", "method": {"name": "r²SCAN", "program": "The DFT code and BoltzTraP2 26.3.1", "known_error": "In our tests on 28 metals, its plasma frequencies missed the measured ones by 13% in the median and were mostly too high, most of all in the magnets Fe and FeSn, at 1.7 and 2.6 times the measured."}, "notes": ["BoltzTraP2 interpolated the bands from 104 irreducible k-points. The sums over the Fermi surface are at 300 K, without spin–orbit coupling. The plasma frequency is Drude's, unscreened. All electrons are taken to have one mean free path λ, which isn't calculated. Correlations that make electrons heavier are left out."], "caution": "The crystal's structure or ground state is in some doubt; see the notes after the results.", "values": {"plasma_frequency_eV": 4.26, "rms_fermi_velocity_1e5_m_per_s": 4.24, "resistivity_times_mean_free_path_1e-16_ohm_m2": 12.4}, "structure": {"cell": {"a": 6.631}, "sites": [["Y", "4a", 0, 0, 0], ["Rh", "4c", 0.25, 0.25, 0.25], ["Bi", "4b", 0.5, 0.5, 0.5]], "relaxed_in": "r²SCAN", "starting_structure": "a calculated one from the Open Quantum Materials Database"}, "ground_state": {"method": "r²SCAN", "program": "dft", "energy_above_hull_meV_per_atom": 9, "magnetic_order": "none"}, "notes_on_the_results": {"notes": ["On their own k-mesh, these sums have 0.94 states per eV and atom at the Fermi level.", "The remaining notes are on the crystal's structure and ground state.", "The crystal lies 9 meV per atom above another structure of this formula, one from our own calculations in space group F-43m too but with its atoms arranged differently."]}, "run_times": {"this_property": ["r²SCAN single point with band energies, 3 runs (3 atoms, 9×9×9 k-mesh): from 7 s (bands at 45 k-points) to 17 s (bands at 320 k-points) on 4 vCPUs (Intel Xeon), summing to 31 s.", "BoltzTraP2, band interpolation and Boltzmann transport, 2 runs (3 atoms, 3 bands): 7 s (104 irreducible k-points) and 8 s (45 irreducible k-points) on 4 vCPUs (AMD EPYC).", "Together these used 3.1 vCPU-minutes."]}}